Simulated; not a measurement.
{"formula": "LaRuIr2Al4", "space_group": "R-3m", "property": "electric field gradients and quadrupole couplings", "method": {"name": "r²SCAN", "program": "dft", "known_error": "These runs use's own PAW data, which differ from the ground state's."}, "notes": ["The gradients are for atoms at rest. Vzz is the tensor's principal value of largest size. A coupling is the size of eQVzz/h, for the isotope's tabulated quadrupole moment Q (Stone, IAEA, INDC(NDS)-0833, 2021). A site's number counts its element's sites in the structure's order.", "Spin–orbit coupling is left out, which can move the gradients at and beside Ir. In our tests it moved some heavy elements' by next to nothing, and Bi's in Bi₂Se₃ by over half.", "At La, Ru, Al1 and Al2, a coarser mesh of k-points may change the gradient by up to a quarter, or by 0.04 × 10²¹ V/m² where it is small."], "structure": {"cell": {"a": 4.216, "c": 27.055}, "sites": [["La", "3a", 0, 0, 0], ["Ru", "3b", 0, 0, 0.5], ["Ir", "6c", 0, 0, 0.2339], ["Al", "6c", 0, 0, 0.135], ["Al", "6c", 0, 0, 0.4102]], "relaxed_in": "r²SCAN", "starting_structure": "a calculated one from the Alexandria database"}, "values": {"sites": {"La": {"Vzz_1e21_V_per_m2": -3.22, "asymmetry": 0.0, "isotope": "139La", "quadrupole_coupling_size_MHz": 16.1, "highest_NQR_line_MHz": 3.44}, "Ru": {"Vzz_1e21_V_per_m2": -2.34, "asymmetry": 0.0, "isotope": "101Ru", "quadrupole_coupling_size_MHz": 26.0, "highest_NQR_line_MHz": 7.81}, "Ir": {"Vzz_1e21_V_per_m2": -2.46, "asymmetry": 0.0, "Vzz_axis": "along c (towards a neighbouring Al)", "isotope": "191Ir", "quadrupole_coupling_size_MHz": 48.5, "highest_NQR_line_MHz": 24.3}, "Al1": {"Vzz_1e21_V_per_m2": 1.52, "asymmetry": 0.0, "isotope": "27Al", "quadrupole_coupling_size_MHz": 5.4, "highest_NQR_line_MHz": 1.62}, "Al2": {"Vzz_1e21_V_per_m2": 0.58, "asymmetry": 0.0, "isotope": "27Al", "quadrupole_coupling_size_MHz": 2.05, "highest_NQR_line_MHz": 0.614}}}, "ground_state": {"method": "r²SCAN", "program": "dft", "energy_above_hull_meV_per_atom": 63, "magnetic_order": "none"}, "notes_on_the_results": {"notes": ["By Löwdin's projections in the DFT code, Ir's d orbitals hold 8.17 electrons, and dxy + dx²−y² − (dxz + dyz)/2 − dz² is +0.02, with z along the axis of Vzz. These counts move charge from anions to cations, so they compare only between sites with like neighbours, and to about 0.03 electron. A positive imbalance makes Vzz more positive, but uneven p orbitals, which aren't counted, often outweigh it.", "The gradient at Ir is less sure than the known error says."]}, "run_times": {"this_property": ["r²SCAN single point with electric field gradients (8 atoms, 3,267 k-points): 1.8 min on 4 vCPUs (Intel Xeon).", "r²SCAN single point with electric field gradients on a coarser k-mesh as a check (8 atoms, 1,350 k-points): 47 s on 4 vCPUs (Intel Xeon).", "r²SCAN single point (8 atoms, 722 k-points): 22 s on 4 vCPUs (AMD EPYC).", "Together these used 12 vCPU-minutes."]}}